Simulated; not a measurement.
{"formula": "AgI", "space_group": "F-43m", "property": "band gap", "method": {"name": "HSE06, without phonons or spin–orbit coupling, but for the values that name the coupling", "program": "dft", "known_error": "In our tests on 80 compounds of Cu or Ag, HSE06 missed the measured gap by 0.35 eV on average, and was usually too narrow."}, "notes": ["The change that spin–orbit coupling makes to the gap is from HSE06 made self-consistent with it.", "The remaining notes are on the crystal's structure and ground state.", "A real form can lie above another if it is made at high pressure or temperature. DFT can also misrank two forms, as r²SCAN puts rutile above anatase, and hcp Co above bcc."], "values": {"band_gap_eV": 2.5, "gap_type": "direct", "valence_top_at": "Γ", "conduction_bottom_at": "Γ", "least_direct_gap_eV": 2.5, "band_gap_with_spin_orbit_eV": 2.22, "least_direct_gap_with_spin_orbit_eV": 2.22}, "measured": ["The measured band gap is 2.91 eV, at an unstated temperature, taken here to be of the form with space group F-43m (quoted by Jana and Śmiga, arXiv:2611.38481, 2026).", "A measured gap includes the effects of vibrations and of spin–orbit coupling, which usually narrow it, and an optical one is lower again by the exciton's binding. Where the gap is indirect, a value that isn't said to be direct or indirect may be the lowest direct gap.", "Measured: band gap 2.85 eV (γ).", "Measured: band gap 2.8 eV (zincblende).", "Measured: band gap 2.91 eV."], "structure": {"cell": {"a": 6.518}, "sites": [["Ag", "4a", 0, 0, 0], ["I", "4c", 0.25, 0.25, 0.25]], "relaxed_in": "r²SCAN+rVV10", "starting_structure": "a measured one from the Crystallography Open Database"}, "ground_state": {"method": "r²SCAN+rVV10", "program": "dft", "energy_above_hull_meV_per_atom": 22, "band_gap_eV": 1.75, "band_gap_with_spin_orbit_eV": 1.53, "magnetic_order": "none"}, "notes_on_the_results": {"notes": ["The remaining notes are on the crystal's structure and ground state.", "The crystal lies 22 meV per atom above another structure of this formula, one from the Materials Project in space group P6_3mc."]}, "run_times": {"this_property": ["HSE06 single point (2 atoms, 5×5×5 k-mesh): 6 s on 16 vCPUs (AMD EPYC).", "HSE06 single point with band energies (2 atoms, 4×4×4 k-mesh, bands at 1 k-point): 6 s on 16 vCPUs (AMD EPYC).", "HSE06+SOC single point with band energies (2 atoms, 4×4×4 k-mesh, bands at 1 k-point): 27 s on 16 vCPUs (AMD EPYC).", "Together these used 10 vCPU-minutes."]}}